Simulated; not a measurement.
{"step": "SiO* → O* + Si*", "face": "Al₃Ta(110)", "about": "Part of a survey of atoms and small clusters of C, B, Si and P, some with N or O, which a precursor or co-reactant might leave in the thermal atomic layer deposition of Al3Ta on itself. The slab was cut from the crystal at rev-vdW-DF2's lattice (a = 3.846, c = 8.550 Å), and is 8.1 Å thick, with its lowest 57% of atoms held and Al outermost. In rev-vdW-DF2 it had the lowest surface energy of 23 endings of 9 low-index faces that aren't polar, each in its smallest cell, at chemical potentials midway between those of the film's equilibria with its two neighbouring solids. In rev-vdW-DF2's tests of this slab with Cl, CO and an adatom, a finer k-mesh than the energies' moved an energy of adsorption by up to 0.01 eV (0.7%), a wider cell (where the site was the same) by 0.01 eV (0.6%), and more held layers by 0.04 eV (2.3%), where the percentages are of those energies' mean size.", "method": "Plane-wave PAW DFT in our DFT code. rev-vdW-DF2 made the structures and vibrations, from starts that learned potentials proposed, and r²SCAN+rVV10, optB88-vdW and RPBE are single points on those structures. optB88-vdW is close kin to rev-vdW-DF2, so their agreement shows little, and RPBE has no dispersion, so it binds large fragments too weakly. A star marks what is adsorbed. Each fragment is alone in its cell on a clean face, where a film that grows is crowded and rough. Energies are electronic, with no zero-point energy unless they say so. The slab is Al66Ta18, with its lowest 48 atoms held, in a cell of 1.40 nm² by 22.5 Å, with a dipole correction. Its k-mesh is 2×2 shifted for structures and 3×3 for energies, which are extrapolated from a Gaussian smearing of 0.2 eV. Each energy had a search for lower electronic states. rev-vdW-DF2's also tested for a magnet, and the other methods have spin only where it found one. Wavenumbers are with the slab held still, so by the reduced mass the stretch of a bond to one of its atoms is too low, by up to about half where that atom is much the lighter. Reactants and products are each at their lowest found, and apart, from runs that aren't among those timed here. Free molecules and solids were relaxed in rev-vdW-DF2 too, in cells and meshes of their own, and each method has one cutoff for them and the slab. Atoms count as bonded within 1.22 times the sum of their covalent radii plus 0.1 Å, and hollows of different stacking aren't told apart.", "search": "The learned potential PET-MAD began 18 scans and 40 guesses with the bonds half made, and refined the lowest, which it also tried at 24 other places. Another learned potential climbed from 32 copies of the lowest tops. DFT tried 4 of the lowest paths, and a lower one may exist. Moves between sites and conformers are taken to be faster than the step. One calculator jumped between all these structures, which is the likely cause of any warning on its trajectory's energy.", "known_errors": ["Against 15 barriers of small molecules on Ru, Rh, Ir and NiAl, derived from measurements (three are those of functionals that match molecular beams, one of them RPBE), the mean absolute error was 0.41 eV (46% of the mean size) in rev-vdW-DF2, 0.50 (55%) in r²SCAN+rVV10, 0.35 (39%) in optB88-vdW and 0.16 (18%) in RPBE. On average rev-vdW-DF2 put the 7 from the gas 0.56 eV (77%) too low, the 5 splittings on the surface 0.29 eV (31%) too low and the 3 recombinations 0.28 eV (22%) too high. In rev-vdW-DF2, 29 differences between them of over 0.2 eV (0.87 on average) were 58% off, and 86% had the right sign. So rev-vdW-DF2 missed our pass mark (0.2 eV and 25%, with differences under 50% off and 85% right in sign). RPBE met it. Trends between faces are barely tested. No measured case had a halogen, a precursor or a large ligand, or was on Mo or a silicide.", "No measured case had B, Si, P, a bare cluster or a C–C scission, and the error in an energy of formation grows with each atom.", "A random 162 steps were searched again on PET-MAD alone, about three times as hard and from another seed. In rev-vdW-DF2 its top was over 0.1 eV lower (about 14% of a typical barrier) in 24, and that much higher in 11. Only 10 of the lower ones were converged saddles that lead to the products, and those were at most 0.5 eV lower.", "As a test of the program alone, VASP made r²SCAN+rVV10 single points on the same structures for 1099 steps of smaller fragments without spin. Its barriers differed from our DFT code's by a mean 0.004 eV (0.6% of their mean size), and by at most 0.03."], "outcome": "The top is a saddle that was converged on DFT's forces, with a negative curvature along its mode. DFT relaxations from its two sides gave the structures before and after it. Those could stop at 0.05 eV/Å, so either may be a shelf and no true minimum.", "top_above_the_reactants_eV": {"rev-vdW-DF2": 0.08, "r²SCAN+rVV10": 0.13, "optB88-vdW": 0.06, "RPBE": 0.08, "range": "0.07 eV, of values near zero (0.07 eV without RPBE)"}, "top_above_the_free_molecule_eV": {"rev-vdW-DF2": -2.12, "r²SCAN+rVV10": -2.38, "optB88-vdW": -2.07, "RPBE": -1.58, "range": "0.80 eV, 39% of their mean size (0.31 eV without RPBE)", "signs": "agree"}, "reaction_energy_eV": {"rev-vdW-DF2": -0.29, "r²SCAN+rVV10": -0.35, "optB88-vdW": -0.32, "RPBE": -0.29, "range": "0.06 eV, 19% of their mean size (0.06 eV without RPBE)", "signs": "agree"}, "rates": {"about": "By transition-state theory, at kT/h over the highest in free energy of the top and the two sides, with no tunnelling, diffusion or count of equivalent paths. Where two fragments meet, a constant is per site, and is to be multiplied by both coverages. The adsorbate's atoms vibrate harmonically on a rigid slab, with imaginary modes and those under 50 cm⁻¹ raised to that, which understates the entropy of what is loosely bound.", "°C": [200, 300, 400], "forward": {"rev-vdW-DF2_zero_point_change_to_the_top_eV": -0.01, "rev-vdW-DF2_prefactor_over_the_top_at_300_°C_per_s": "4.5e+12", "log10_rate_constant_per_s": {"rev-vdW-DF2": [11.9, 12.0, 12.1], "r²SCAN+rVV10": [11.4, 11.6, 11.8], "optB88-vdW": [12.1, 12.2, 12.3], "RPBE": [11.9, 12.0, 12.1], "range": [0.7, 0.6, 0.5], "range_without_RPBE": [0.7, 0.6, 0.5]}}, "backward": {"rev-vdW-DF2_zero_point_change_to_the_top_eV": -0.01, "rev-vdW-DF2_prefactor_over_the_top_at_300_°C_per_s": "2.7e+12", "log10_rate_constant_per_s": {"rev-vdW-DF2": [8.6, 9.3, 9.8], "r²SCAN+rVV10": [7.4, 8.3, 8.9], "optB88-vdW": [8.5, 9.2, 9.7], "RPBE": [8.6, 9.3, 9.8], "range": [1.2, 1.0, 0.9], "range_without_RPBE": [1.2, 1.0, 0.9]}}, "from_the_gas": {"about": "Of an ideal gas that is trapped at every collision, and then either leaves or takes this step, on 15 sites a nm².", "collisions_per_site_and_s_at_10_Pa": [12000.0, 11000.0, 10000.0], "log10_chance_per_collision": {"rev-vdW-DF2": [0.0, 0.0, 0.0], "r²SCAN+rVV10": [0.0, 0.0, 0.0], "optB88-vdW": [0.0, 0.0, 0.0], "RPBE": [0.0, 0.0, 0.0], "range": [0.0, 0.0, 0.0], "range_without_RPBE": [0.0, 0.0, 0.0]}}}, "in_rev-vdW-DF2": {"apart": {"SiO*": "O to 2 Al; Si to 3 Al and 1 Ta", "O*": "O to 2 Al and 1 Ta", "Si*": "Si to 5 Al"}, "along_the_path": {"before": {"eV_against_the_top_on_the_structures_mesh": -0.03, "parting_O1–Si2_Å": 1.91, "bonded": "O to 2 Al; Si to 4 Al and 1 Ta"}, "top": {"eV_against_the_top_on_the_structures_mesh": 0.0, "parting_O1–Si2_Å": 2.22, "bonded": "O to 2 Al; Si to 3 Al and 1 Ta"}, "after": {"eV_against_the_top_on_the_structures_mesh": -0.51, "parting_O1–Si2_Å": 3.45, "bonded": "O to 3 Al; Si to 3 Al and 1 Ta"}}, "at_the_top": {"bonds_to_the_slab_Å": {"O1–Al(s)": [1.8, 1.81], "Si2–Al(s)": [2.52, 2.67, 2.78], "Si2–Ta(s)": [2.57]}, "own_bonds_Å": {"O1–Si2": 2.22}, "bader_charge_e": -2.15, "bader_charges_e": {"O1": -1.65, "Si2": -0.49}, "work_function_eV": {"clean": 4.01, "with_it": 4.31}, "d_band_centre_of_the_bonded_atoms_when_clean_eV": 0.47, "largest_move_of_a_slab_atom_Å": 0.5, "wavenumbers_cm-1": "132i 139 203 272 457 519", "structure_Å": "O1 0.00 0.00 1.30; Si2 -0.88 2.02 1.07; Al(s) 1.37 0.06 0.12; Al(s) -1.45 -0.30 0.28; Ta(s) 0.06 2.28 -1.31; Al(s) -2.67 2.18 -1.04; Al(s) -1.34 4.44 0.04"}}, "notes": ["No barrier was sought between the gas and its adsorbed state."], "run_times": ["a search for a fragment's poses with the learned potential PET-MAD (86 atoms): 105 s on 16 vCPUs (AMD EPYC).", "a search for a step's saddles with the learned potential PET-MAD (86 atoms): 787 s on 16 vCPUs (Intel Xeon).", "rev-vdW-DF2 search for a saddle and its ends in our DFT code, with the learned potential PET-MAD choosing the steps, 2 runs (86 atoms): 407 to 1,479 s each on 16 vCPUs (Intel Xeon).", "rev-vdW-DF2 relaxation of a slab in our DFT code (84 atoms): 35 s on 16 vCPUs (AMD EPYC).", "rev-vdW-DF2 single point on a slab in our DFT code, with a search for lower electronic states, 3 runs (84 to 86 atoms): 15 to 180 s each on 16 vCPUs (AMD EPYC).", "r²SCAN+rVV10 single point on a slab in our DFT code, with a search for lower electronic states, 2 runs (84 to 86 atoms): 89 to 129 s each on 16 vCPUs (AMD EPYC).", "optB88-vdW single point on a slab in our DFT code, with a search for lower electronic states, 2 runs (84 to 86 atoms): 43 to 94 s each on 16 vCPUs (AMD EPYC, Intel Xeon).", "RPBE single point on a slab in our DFT code, with a search for lower electronic states, 2 runs (84 to 86 atoms): 25 to 36 s each on 16 vCPUs (AMD EPYC).", "searches for saddles and their ends with a learned potential, and not DFT (86 atoms): 5 s on one shared H100.", "rev-vdW-DF2 force constants of an adsorbate by finite differences in our DFT code (86 atoms): 546 s on 16 vCPUs (Intel Xeon)."]}